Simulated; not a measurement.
{"formula": "C28H24N2S2", "space_group": "P-1", "property": "band gap under pressure", "method": {"name": "r²SCAN+rVV10, from cells of slightly less and more volume with the shape and atoms relaxed, at 0 K", "program": "dft", "known_error": "In our tests of r²SCAN on nine mostly stiff crystals without moments, the gap's dE/d ln V was on average 1.0 eV from the measured one and its dE/dP 7 meV per GPa, though a soft crystal's error per GPa can be many times that."}, "notes": ["Its molecules, chains or layers are only weakly bound to one another, so the modulus, and any slope per GPa, is rough.", "The remaining notes are on the crystal's structure and ground state.", "In a crystal of molecules, the gap in r²SCAN+rVV10 was typically 35 to 45% narrower than by G₀W₀ in our tests."], "values": {"gap_slope_with_pressure_meV_per_GPa": -149, "gap_slope_with_log_volume_eV": 1.72, "least_direct_gap_slope_with_log_volume_eV": 2.17, "hydrostatic_bulk_modulus_GPa": 11.6}, "structure": {"cell": {"a": 7.12, "b": 7.722, "c": 11.433, "alpha": 90.65, "beta": 95.45, "gamma": 117.97}, "sites": [["C", "2i", 0.0329, 0.3134, 0.2918], ["C", "2i", 0.0184, 0.857, 0.6501], ["C", "2i", 0.0645, 0.5708, 0.6867], ["C", "2i", 0.1671, 0.9151, 0.5684], ["C", "2i", 0.2162, 0.8885, -0.0061], ["C", "2i", 0.2116, 0.6259, 0.6019], ["C", "2i", 0.2304, 0.705, 0.1712], ["C", "2i", 0.2457, 0.0599, 0.9421], ["C", "2i", 0.2593, 0.7982, 0.5439], ["C", "2i", 0.2771, 0.8924, 0.1137], ["C", "2i", 0.3104, 0.5066, 0.5735], ["C", "2i", 0.3376, 0.2369, 0.0094], ["C", "2i", 0.3713, 0.0707, 0.1808], ["C", "2i", 0.4034, 0.2426, 0.1287], ["H", "2i", 0.0576, 0.0544, 0.3304], ["H", "2i", 0.1467, 0.3532, 0.2278], ["H", "2i", 0.1467, 0.7506, 0.9409], ["H", "2i", 0.2104, 0.0499, 0.5243], ["H", "2i", 0.1961, 0.0554, 0.8491], ["H", "2i", 0.2112, 0.5908, 0.1067], ["H", "2i", 0.2479, 0.359, 0.6053], ["H", "2i", 0.3536, 0.7247, 0.2427], ["H", "2i", 0.3703, 0.8362, 0.4783], ["H", "2i", 0.3554, 0.3688, 0.9685], ["H", "2i", 0.4209, 0.0745, 0.274], ["H", "2i", 0.4798, 0.381, 0.1814], ["N", "2i", 0.4676, 0.5694, 0.5102], ["S", "2i", 0.0205, 0.3644, 0.7665]], "relaxed_in": "r²SCAN+rVV10", "starting_structure": "a measured one from the Crystallography Open Database"}, "ground_state": {"method": "r²SCAN+rVV10", "program": "dft", "energy_above_hull_meV_per_atom": 201, "band_gap_eV": 2.06, "magnetic_order": "none"}, "notes_on_the_results": {"notes": ["With 2% less and more volume (steps of 0.02 in ln V), and the shape and atoms relaxed, the pressure changes by +0.25 and −0.21 GPa, which is a bulk modulus of 11.6 GPa. Each 1% of volume changes a by 0.72%, b by 0.24% and c by −0.04%, and the angles too.", "The r²SCAN+rVV10 gap changes by −35 meV when squeezed and by +34 meV when stretched, so dE/d ln V is 1.72 eV and dE/dP is −149.0 meV per GPa.", "The least direct gap changes by −44 meV when squeezed and by +43 meV when stretched, so its dE/d ln V is 2.17 eV and its dE/dP is −187.9 meV per GPa.", "The remaining notes are on the crystal's structure and ground state.", "Its volume ends 7% smaller than in the measured structure from which it began. The calculation leaves out thermal and zero-point expansion."]}, "run_times": {"this_property": ["r²SCAN+rVV10 relaxation in a fixed cell, 11 runs (56 atoms, 80 k-points): from 27 s (1 step) to 3.9 min (8 steps) on 16 vCPUs, summing to 20 min.", "r²SCAN+rVV10 single point with band energies, 3 runs (56 atoms, 18 k-points, bands at 38 k-points): 19 to 30 s each on 16 vCPUs (Intel Xeon), summing to 74 s.", "Together these used 5.6 vCPU-hours."]}}